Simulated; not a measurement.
{"formula": "Mn3Bi2Se2", "space_group": "C2/m", "property": "band gap", "method": {"name": "HSE06, without phonons or spin–orbit coupling", "program": "dft", "known_error": "In our tests HSE06 left no gap in two magnets that are measured to have one of about 1 eV or more."}, "notes": ["The calculation keeps the crystal's symmetry, so it could miss a gap that needs orbitals or charges to order, or atoms to pair.", "The remaining notes are on the crystal's structure and ground state.", "r²SCAN can give a metal moments that are too large, or that the real one lacks, and can choose the wrong order.", "r²SCAN's large moments on Mn made several metals' volumes over 5% too large in our tests."], "values": {"band_gap_eV": 0.0}, "structure": {"cell": {"a": 12.278, "b": 8.536, "c": 8.664, "beta": 133.63}, "sites": [["Mn", "4e", 0.25, 0.25, 0], ["Mn", "4g", 0, 0.2294, 0], ["Mn", "4i", 0.4848, 0, 0.7151], ["Bi", "4i", 0.2511, 0, 0.2449], ["Bi", "4i", 0.2841, 0, 0.7958], ["Se", "8j", 0.023, 0.2127, 0.3054]], "relaxed_in": "r²SCAN", "starting_structure": "a guess, made by putting other elements into another crystal's structure, and relaxing or resizing it with learned potentials"}, "ground_state": {"method": "r²SCAN", "program": "dft", "energy_above_hull_meV_per_atom": 176, "band_gap_eV": 0.0, "band_gap_with_spin_orbit_eV": 0.0, "magnetic_order": "ferromagnetic"}, "notes_on_the_results": {"notes": ["Neither spin has a gap at the Fermi level in HSE06.", "The remaining notes are on the crystal's structure and ground state.", "Spin–orbit coupling takes the ground state's density of states at the Fermi level from 0.30 to 0.36 per eV per atom."]}, "run_times": {"this_property": ["HSE06 single point with band energies (14 atoms, 48 k-points, bands at 10 k-points, spin-polarised): 3.2 min on 16 vCPUs (Intel Xeon).", "HSE06 single point with band energies (14 atoms, 48 k-points, bands at 10 k-points, spin-polarised): 2.6 min on 32 vCPUs (Intel Xeon).", "PBEsol+U single point, 2 runs (14 atoms, 2×2×2 k-mesh, spin-polarised): 8 to 15 s each on 4 vCPUs.", "PBEsol+U search for the lowest filling of the orbitals (14 atoms, 2×2×2 k-mesh, spin-polarised, light settings): 18 s on 4 vCPUs (AMD EPYC).", "Together these used 2.3 vCPU-hours."]}}